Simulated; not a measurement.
{"formula": "TiTaTe4", "space_group": "C2/m", "property": "plasma frequency and Fermi velocity", "method": {"name": "r²SCAN+rVV10", "program": "The DFT code and BoltzTraP2 26.3.1", "known_error": "In our tests on 28 metals, its plasma frequencies missed the measured ones by 13% in the median and were mostly too high, most of all in the magnets Fe and FeSn, at 1.7 and 2.6 times the measured."}, "notes": ["BoltzTraP2 interpolated the bands from 947 irreducible k-points. The sums over the Fermi surface are at 300 K, without spin–orbit coupling. The plasma frequency is Drude's, unscreened. All electrons are taken to have one mean free path λ, which isn't calculated. Correlations that make electrons heavier are left out."], "values": {"plasma_frequency_eV": 3.47, "rms_fermi_velocity_1e5_m_per_s": 4.9, "resistivity_times_mean_free_path_1e-16_ohm_m2": 20.9, "lowest_plasma_frequency_eV": 1.45, "highest_plasma_frequency_eV": 4.22, "resistivity_times_mean_free_path_along_best_axis_1e-16_ohm_m2": 14.6, "resistivity_times_mean_free_path_along_worst_axis_1e-16_ohm_m2": 100}, "structure": {"cell": {"a": 15.029, "b": 3.744, "c": 6.489, "beta": 115.63}, "sites": [["Ti", "2a", 0, 0, 0], ["Ta", "2d", 0, 0.5, 0.5], ["Te", "4i", 0.1294, 0, 0.4601], ["Te", "4i", 0.3718, 0, 0.0361]], "relaxed_in": "r²SCAN+rVV10", "starting_structure": "a calculated one from the Open Quantum Materials Database"}, "ground_state": {"method": "r²SCAN+rVV10", "program": "dft", "energy_above_hull_meV_per_atom": 18, "magnetic_order": "none"}, "notes_on_the_results": {"notes": ["The plasma frequency is 4.22 eV along c, 4.02 along b and 1.45 normal to the bc plane, with a root mean square of 3.47. On their own k-mesh, these sums have 0.53 states per eV and atom at the Fermi level.", "The resistivity times λ is 14.6 × 10⁻¹⁶ Ω m² along c, 15.3 along b and 100 normal to the bc plane, with a harmonic mean of 20.9."]}, "run_times": {"this_property": ["r²SCAN+rVV10 single point with band energies, 5 runs (6 atoms, 288 k-points): from 8 s (bands at 128 k-points) to 15 s (bands at 947 k-points) on 16 vCPUs (AMD EPYC), summing to 55 s.", "BoltzTraP2, band interpolation and Boltzmann transport, 3 runs (6 atoms, 4 bands): from 3 s (128 irreducible k-points) to 6 s (947 irreducible k-points) on 4 vCPUs (AMD EPYC), summing to 12 s.", "Together these used 15 vCPU-minutes."]}}